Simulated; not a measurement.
{"title": "C(CH₃)₃* → H* + CH₂C(CH₃)₂(g), at the two atoms of one dimer (As–C(CH₃)₃ and bare As) on GaAs(001)-c(4×4)β", "sort": "β-hydride elimination", "process": "epitaxy on GaAs from the vapour, or its doping, pretreatment or contamination", "equation": "C(CH₃)₃* → H* + CH₂C(CH₃)₂(g)", "surface": "GaAs(001)-c(4×4)β: blocks of three As dimers on a whole layer of As. It is clean but for the reacting site. The site is the two atoms of one dimer (As and As), of which the first bears C(CH₃)₃ and the second nothing. That dimer is the middle one of its block. In the equation, * marks a group on the surface.", "series": [{"series": "β-hydride elimination, as the reaction changes (crystal: GaAs; face: (001)-c(4×4)β; cover of the other sites: none; site: the two atoms of one dimer; other atom's group: nothing)", "what_changes": "the reaction", "here": "C(CH₃)₃* → H* + CH₂C(CH₃)₂(g), at the two atoms of one dimer (As–C(CH₃)₃ and bare As)"}, {"series": "β-hydride elimination, as the crystal changes (reaction: C(CH₃)₃* → H* + CH₂C(CH₃)₂(g); face: (001)-c(4×4)β; cover of the other sites: none; other atom's group: nothing; at the two atoms of one dimer (As–C(CH₃)₃ and bare As))", "what_changes": "the crystal", "here": "GaAs"}, {"series": "β-hydride elimination, as the face changes (reaction: C(CH₃)₃* → H* + CH₂C(CH₃)₂(g); crystal: GaAs; cover of the other sites: none; other atom's group: nothing)", "what_changes": "the face", "here": "(001)-c(4×4)β, at the two atoms of one dimer (As–C(CH₃)₃ and bare As)"}], "method": {"slab": "The slab has 8 atomic layers, and was built at the bulk's r²SCAN+rVV10 lattice constants. Its lowest two layers are held, as is the underside's ending of H on three dangling bonds in four. The top's reconstruction and cover were chosen, and weren't tested against others. For this record DFT relaxed all but the 28 held atoms of the slab's 87 (Ga₂₄As₃₈C₄H₂₁), in a periodic cell of 11.30 by 11.30 Å at 90° (1.28 nm²) that is 27.5 Å high.", "dft": "Plane-wave PAW DFT in our DFT code, with a cutoff of 510 eV (around which the plane waves fade out), a 2×2 mesh of k-points shifted from Γ by 0.5 and 0.5 of a step, Gaussian smearing of 0.02 eV and a dipole correction. Each gas is one molecule in a box, at the same cutoff. Structures were converged on r²SCAN+rVV10's own forces, to 0.03 eV/Å unless a doubt says otherwise, by our optimiser, in which a learned potential only chooses the next point. Each energy is then a single point with a search for lower electronic states, magnetic ones included. The values in HSE06-D3(BJ), rev-vdW-DF2 and RPBE are such single points on r²SCAN+rVV10's structures, and not those methods' own minima or saddles. RPBE has no dispersion term, so can put a state that dispersion binds, as it does a large adsorbed molecule, far too high.", "search": "Paths were searched with the potential PET-MAD (PET-MAD-S 1.6, learned from r²SCAN without spin), with D3(BJ) added. From 12 choices of reacting atoms it relaxed 309 poses with the bonds half made, tried to climb from 27 of them to saddles, and drove the bonds from 30 other starts, and found 31 paths, repeats included. The choices were of these sorts: the group's β H atom goes to the As atom that bore the alkyl; the group's β H atom goes to a surface As atom that is bonded to its site; the group's β H atom goes to a surface As atom that is two bonds from its site. 6 of the lowest paths were then tried in DFT. The record gives one that runs downhill from the gas if there is one, and otherwise the lowest, preferring those without side reactions. Each saddle has a negative curvature in DFT, and was followed down on both sides. A lower path, or another reaction altogether, may exist.", "zero_point_terms": "They are harmonic, from the vibrations of 20 atoms at and around the reacting bonds, with all the others held. Each is for r²SCAN+rVV10's own states, and needn't suit a method whose value is between others.", "warnings": "The optimiser's points go through the program's interface for dynamics, which can warn of a trajectory's energy whenever the search jumps to an unrelated structure. A real change of electronic state at a given structure shows against its single point, and is then listed as a doubt."}, "known_errors": ["Too few measurements were found to check this sort of step. Against 2 barriers to ethylene's leaving from ethyl groups on Si(001), with and without Ge, with zero-point terms added and the lowest of our mechanisms for each, r²SCAN+rVV10 was off by 0.06 eV on average (3% of their mean size), and too high in 1. On the same structures the error was 0.17 eV (9%) in HSE06-D3(BJ), 0.16 eV (8%) in rev-vdW-DF2, 0.59 eV (31%) in RPBE. Both references rest on desorption peaks with an assumed prefactor, and are uncertain by about 15%.", "In 94 random steps of this kind, a second search with two to four times the tries found a path more than 0.1 eV lower, or one with no barrier, in 6, where barriers averaged 1.0 eV. Six slower ones hadn't ended, and neither search can find a mechanism that wasn't among its routes.", "On our structures, mostly of non-metals, VASP's single points repeated 133 of r²SCAN+rVV10's barriers to 0.008 eV on average (1% of their mean size), and 159 reaction energies to 0.012 eV (1%). A finer k-mesh moved such values by under 0.01 eV on average (under 1%), and by 0.17 eV at most.", "Energies are electronic ones, extrapolated to no smearing, with no zero-point, thermal or entropy terms and no spin–orbit coupling. They hold for this slab and coverage, and the slab's size wasn't varied for this case."], "doubts": ["Some of these results are doubtful; see the notes after them."], "reacting_bonds": {"site_and_mechanism": "the group's β H atom goes to a surface As atom that is two bonds from its site", "bonds_to_form": ["H86–As5"], "bonds_to_break": ["C84–H86", "As4–C75"], "bonds_free_to_break_or_stay": ["As4–C84"]}, "outcome": "One saddle was found on the path.", "values": [{"quantity": "barrier, for a part of the step", "definition": "The energy of the saddle less that of the surface before the step.", "eV": {"r²SCAN+rVV10": 1.36, "HSE06-D3(BJ)": 1.44, "rev-vdW-DF2": 1.35, "RPBE": 0.96}, "agreement": "The slab's 3 methods with dispersion span 0.09 eV, or 7% of r²SCAN+rVV10's value.", "zero_point_term_to_add_eV": {"r²SCAN+rVV10": -0.23}}, {"quantity": "reverse barrier, for a part of the step, with further reactions", "definition": "The energy of the saddle less that of the path's end. It isn't that of the equation as written, since other bonds have changed too (in the path's end, As1–As5 parted).", "eV": {"r²SCAN+rVV10": 0.5, "HSE06-D3(BJ)": 0.6, "rev-vdW-DF2": 0.43, "RPBE": 0.45}, "agreement": "The slab's 3 methods with dispersion span 0.17 eV, or 34% of r²SCAN+rVV10's value.", "zero_point_term_to_add_eV": {"r²SCAN+rVV10": -0.08}}, {"quantity": "reaction energy, with further reactions", "definition": "The energy of the products apart less that of the surface before the step. It's negative where the step releases energy. The surface after was relaxed from this path's end, and may not be in its lowest form. It isn't that of the equation as written, since other bonds have changed too (in the surface after the step, As1–As5 parted).", "eV": {"r²SCAN+rVV10": 1.22, "HSE06-D3(BJ)": 1.3, "rev-vdW-DF2": 1.25, "RPBE": 0.32}, "agreement": "The slab's 3 methods with dispersion agree on the sign, and span 0.08 eV, or 7% of r²SCAN+rVV10's value. RPBE, without dispersion, has the same sign as r²SCAN+rVV10.", "zero_point_term_to_add_eV": {"r²SCAN+rVV10": -0.18}}, {"quantity": "reaction energy to the lowest product found", "definition": "The same equation's energy, to the lowest product of a separate search over sites and conformers, which a learned potential proposed and DFT relaxed. No path to that product was calculated. This case's series take this value. Its route or site, before it relaxed: the group's β H atom goes to a surface As atom that is two bonds from its site. In it As4 is bonded to As10, As11 and As6; As5 is bonded to H86, As13, As11 and As1; H86 is bonded to As5.", "eV": {"r²SCAN+rVV10": 1.3, "HSE06-D3(BJ)": 1.41, "rev-vdW-DF2": 1.16, "RPBE": 0.3}, "agreement": "The slab's 3 methods with dispersion agree on the sign, and span 0.25 eV, or 19% of r²SCAN+rVV10's value. RPBE, without dispersion, has the same sign as r²SCAN+rVV10."}, {"quantity": "reaction energy before anything leaves, with further reactions", "definition": "The energy of the path's end less that of the surface before the step. It isn't that of the equation as written, since other bonds have changed too (in the path's end, As1–As5 parted).", "eV": {"r²SCAN+rVV10": 0.86, "HSE06-D3(BJ)": 0.84, "rev-vdW-DF2": 0.92, "RPBE": 0.51}, "agreement": "The slab's 3 methods with dispersion agree on the sign, and span 0.08 eV, or 9% of r²SCAN+rVV10's value. RPBE, without dispersion, has the same sign as r²SCAN+rVV10.", "zero_point_term_to_add_eV": {"r²SCAN+rVV10": -0.14}}, {"quantity": "desorption energy of what leaves, with further reactions", "definition": "The energy of the products apart less that of the path's end. It includes the surface's relaxation afterwards, and no barrier to it was searched for. It isn't that of the equation as written, since other bonds have changed too (in the surface after the step, As1–As5 parted; in the path's end, As1–As5 parted).", "eV": {"r²SCAN+rVV10": 0.36, "HSE06-D3(BJ)": 0.46, "rev-vdW-DF2": 0.32, "RPBE": -0.19}, "agreement": "The slab's 3 methods with dispersion agree on the sign, and span 0.14 eV, or 39% of r²SCAN+rVV10's value. RPBE, without dispersion, has the opposite sign to r²SCAN+rVV10.", "zero_point_term_to_add_eV": {"r²SCAN+rVV10": -0.03}}], "notes": ["Where two minima follow each other on the path, the saddle between them wasn't located. They can differ in conformation or in bonding.", "No rate is given, since the barrier or the vibrations that were calculated don't support one.", "In HSE06-D3(BJ) the total moment of the surface before the step doesn't fit the number of electrons, since levels are partly filled over the k-points. A state with a gap may lie lower in that method."], "states": {"about": "All of these are r²SCAN+rVV10's, unless a key names another method. An atom's number is its place in the cell, and a bonded neighbour is any atom within about 1.3 times the sum of the covalent radii, which at a saddle can be a mere contact. Energies count from the surface before the step, with any arriving gas far away. An imaginary wavenumber is from DFT's curvature along a direction that the optimiser's model gave, so its size is a lower limit. Stiff vibrations are the harmonic ones above 1300 cm⁻¹, of the atoms around the reacting bonds alone. Bader's charges are left out where their basins were doubtful, and on a slab with covalent bonds between like atoms, where their signs can mislead. Löwdin's are on another scale, and are too positive by the electrons that their orbitals miss, as their mean shows. Atoms' moments are Hirshfeld's. A slab's gap and edges are those of the whole thin slab at its k-points, surface states and underside included, so they aren't the material's own. Those points omit Γ, so they can overstate even the slab's gap, and serve only to compare states. Where a molecule has no bound empty level, its LUMO is a state of its box. The dipole is the whole cell's, and is positive where its positive end is on top.", "in_order": [{"state": "the surface before the step", "is": "a minimum", "energy_eV": 0.0, "lengths_Å": {"H86–As5": 3.56, "C84–H86": 1.09, "As4–C75": 2.03, "As4–C84": 2.9}, "bonded_neighbours_Å": {"As4": "C75 2.03, As10 2.54, As11 2.56, As6 2.56", "As5": "As11 2.47, As13 2.47, As1 2.58", "C75": "C84 1.52, C80 1.52, C76 1.52, As4 2.03", "C84": "H87 1.09, H86 1.09, H85 1.10, C75 1.52", "H86": "C84 1.09"}, "loewdin_charges_e": {"As4": 0.35, "As5": 0.05, "C75": -0.01, "C84": -0.45, "H86": 0.19, "mean of all atoms": 0.03}, "gap_eV": {"r²SCAN+rVV10": 0.0, "HSE06-D3(BJ)": 0.0}, "dipole_e_Å": 0.01}, {"state": "the path's start", "is": "a minimum", "energy_eV": 0.0, "lengths_Å": {"H86–As5": 3.52, "C84–H86": 1.09, "As4–C75": 2.03, "As4–C84": 2.91}}, {"state": "intermediate 1", "is": "a minimum", "energy_eV": 0.64, "lengths_Å": {"H86–As5": 3.17, "C84–H86": 1.11, "As4–C75": 3.86, "As4–C84": 4.05}}, {"state": "the saddle", "is": "a saddle", "energy_eV": 1.36, "lengths_Å": {"H86–As5": 1.78, "C84–H86": 1.43, "As4–C75": 4.06, "As4–C84": 4.64}, "angles_deg": {"C84–H86–As5": 169}, "imaginary_wavenumber_per_cm": 1048, "bonded_neighbours_Å": {"As4": "As10 2.49, As11 2.50, As6 2.57", "As5": "H86 1.78, As13 2.46, As11 2.46", "C75": "C84 1.38, C76 1.49, C80 1.49", "C84": "H87 1.09, H85 1.09, C75 1.38", "H86": "As5 1.78"}, "loewdin_charges_e": {"As4": 0.05, "As5": 0.06, "C75": 0.16, "C84": -0.37, "H86": 0.1, "mean of all atoms": 0.03}, "moments_muB": {"cell": 1.0, "As1": 0.47, "C75": 0.19}, "gap_eV": {"r²SCAN+rVV10": 0.7, "HSE06-D3(BJ)": 1.06}, "dipole_e_Å": 0.07, "other_bonds_since_the_reactants": "As1–As5 parted"}, {"state": "the path's end", "is": "a minimum", "energy_eV": 0.86, "lengths_Å": {"H86–As5": 1.53, "C84–H86": 3.01, "As4–C75": 3.52, "As4–C84": 3.83}, "bonded_neighbours_Å": {"As4": "As10 2.50, As11 2.50, As6 2.58", "As5": "H86 1.53, As13 2.46, As11 2.48", "C75": "C84 1.33, C80 1.50, C76 1.50", "C84": "H85 1.08, H87 1.08, C75 1.33", "H86": "As5 1.53"}, "loewdin_charges_e": {"As4": 0.1, "As5": 0.12, "C75": 0.11, "C84": -0.36, "H86": 0.02, "mean of all atoms": 0.03}, "moments_muB": {"cell": 1.0, "As1": 0.67}, "gap_eV": {"r²SCAN+rVV10": 0.81, "HSE06-D3(BJ)": 1.26}, "dipole_e_Å": -0.27, "other_bonds_since_the_reactants": "As1–As5 parted"}, {"state": "the surface after the step", "is": "a minimum", "lengths_Å": {"H86–As5": 1.53}, "stiff_vibrations_per_cm": [2082], "bonded_neighbours_Å": {"As4": "As10 2.49, As11 2.50, As6 2.58", "As5": "H86 1.53, As13 2.46, As11 2.48", "H86": "As5 1.53"}, "loewdin_charges_e": {"As4": 0.08, "As5": 0.11, "H86": 0.02, "mean of all atoms": 0.03}, "moments_muB": {"cell": 1.0, "As1": 0.67}, "gap_eV": {"r²SCAN+rVV10": 0.84, "HSE06-D3(BJ)": 1.28}, "band_edges_from_the_vacuum_eV": {"r²SCAN+rVV10": {"highest_filled": -5.22, "lowest_empty": -4.38}, "HSE06-D3(BJ)": {"highest_filled": -5.43, "lowest_empty": -4.15}}, "dipole_e_Å": -0.37, "other_bonds_since_the_reactants": "As1–As5 parted"}, {"state": "the leaving gas", "is": "a molecule of C₄H₈", "bonded_neighbours_Å": {"C75": "C84 1.33, C80 1.50, C76 1.50", "C84": "H87 1.08, H85 1.08, C75 1.33"}, "loewdin_charges_e": {"C75": 0.1, "C84": -0.36, "mean of all atoms": 0.04}, "homo_lumo_gap_eV": {"r²SCAN+rVV10": 5.79, "HSE06-D3(BJ)": 6.19}}]}, "structures": {"about": "Positions in Å of the reacting groups and the atoms that hold them, with the vacuum along +z. The slab is periodic in its plane, so two bonded atoms may be printed a cell apart. The minima and saddles are r²SCAN+rVV10's.", "the path's start": "As1 5.24 10.82 16.79; As4 6.33 6.31 16.45; As5 3.28 9.15 16.80; As6 8.12 8.12 16.78; As10 7.34 4.23 15.40; As11 4.22 7.33 15.43; As13 1.40 10.22 15.62; C75 5.88 5.79 18.36; C76 4.99 4.56 18.26; H77 4.67 4.28 19.27; H78 4.09 4.74 17.67; H79 5.52 3.71 17.83; C80 7.17 5.49 19.11; H81 7.73 4.67 18.66; H82 7.82 6.36 19.18; H83 6.91 5.18 20.13; C84 5.15 6.95 19.03; H85 4.98 6.69 20.08; H86 5.72 7.88 19.00; H87 4.17 7.13 18.57", "the saddle": "As1 5.63 11.04 16.86; As4 6.23 6.21 16.71; As5 3.43 8.81 16.81; As6 8.03 8.04 16.72; As10 7.17 4.41 15.27; As11 4.39 7.13 15.30; As13 1.53 9.95 15.75; C75 3.27 6.05 19.50; C76 3.52 4.66 19.03; H77 3.46 3.97 19.88; H78 2.81 4.34 18.27; H79 4.54 4.56 18.63; C80 4.28 6.63 20.43; H81 5.27 6.64 19.95; H82 4.03 7.65 20.73; H83 4.38 6.01 21.32; C84 2.24 6.82 19.00; H85 1.94 7.71 19.56; H86 2.75 7.60 17.92; H87 1.44 6.32 18.46", "the path's end": "As1 5.75 11.18 16.87; As4 6.21 6.20 16.73; As5 3.13 8.57 16.87; As6 8.03 8.04 16.73; As10 7.18 4.42 15.28; As11 4.36 7.09 15.30; As13 1.49 9.97 15.69; C75 4.42 4.94 19.49; C76 4.66 3.57 18.95; H77 4.71 2.83 19.76; H78 3.87 3.26 18.26; H79 5.62 3.51 18.42; C80 5.49 5.46 20.40; H81 6.46 5.47 19.89; H82 5.27 6.47 20.75; H83 5.61 4.81 21.27; C84 3.33 5.65 19.20; H85 3.17 6.63 19.61; H86 2.10 7.47 17.14; H87 2.57 5.24 18.54"}, "notes_on_the_results": {"doubts": ["As4–C75 parted between the path's start and intermediate 1, where no saddle was located, so the saddles given are those of other parts of the step.", "Intermediate 1 lies 0.64 eV above the path's start. No path up to it was converged, so a higher saddle may lie there.", "By the path's end, As1–As5 parted too. The equation doesn't show that, and the energies include it."]}, "run_times": ["relaxations with the learned potential PET-MAD and D3(BJ) (87 atoms): 51 s on 8 vCPUs (AMD EPYC).", "search for the step's paths with the learned potential PET-MAD and D3(BJ), 2 runs (87 atoms): 1,266 to 2,363 s each on 16 vCPUs (AMD EPYC).", "r²SCAN+rVV10 relaxation in our DFT code, with the learned potential PET-MAD choosing the steps, 5 runs (75 to 87 atoms): 386 to 1,056 s each on 16 vCPUs (AMD EPYC, Intel Xeon, Intel Xeon Platinum 8488C).", "r²SCAN+rVV10 single point in our DFT code, with a search for lower electronic states, 9 runs (75 to 87 atoms): 199 to 663 s each on 16 vCPUs (AMD EPYC, Intel Xeon, Intel Xeon 6975P-C).", "r²SCAN+rVV10 search for saddles and their ends in our DFT code, with the learned potential PET-MAD choosing the steps, 2 runs (87 atoms): 21,633 to 54,042 s each on 16 vCPUs (Intel Xeon).", "search for the lowest product with the learned potential PET-MAD and D3(BJ) (87 atoms): 188 s on 16 vCPUs (AMD EPYC).", "r²SCAN+rVV10 relaxation of a molecule in our DFT code, with the learned potential PET-MAD choosing the steps, 2 runs (12 atoms): 29 to 51 s each on 8 vCPUs (Intel Xeon).", "r²SCAN+rVV10 single point of a molecule in our DFT code, with a search for lower electronic states, 2 runs (12 atoms): 42 to 46 s each on 8 vCPUs (AMD EPYC 9755).", "rev-vdW-DF2 single point of a molecule in our DFT code, with a search for lower electronic states, 2 runs (12 atoms): 19 to 33 s each on 8 vCPUs (AMD EPYC, AMD EPYC 9755).", "RPBE single point of a molecule in our DFT code, with a search for lower electronic states, 2 runs (12 atoms): 11 s each on 8 vCPUs (AMD EPYC, AMD EPYC 9755).", "HSE06-D3(BJ) single point of a molecule in our DFT code, with a search for lower electronic states, 2 runs (12 atoms): 22 to 23 s each on 8 vCPUs (AMD EPYC).", "rev-vdW-DF2 single point in our DFT code, with a search for lower electronic states, 2 runs (75 to 87 atoms): 114 to 160 s each on 16 vCPUs (AMD EPYC, Intel Xeon).", "RPBE single point in our DFT code, with a search for lower electronic states, 2 runs (75 to 87 atoms): 172 to 177 s each on 16 vCPUs (AMD EPYC, Intel Xeon).", "HSE06-D3(BJ) single point in our DFT code, with a search for lower electronic states, 2 runs (75 to 87 atoms): 23 to 25 s each on one H100.", "r²SCAN+rVV10 force constants by finite differences in our DFT code, 5 runs (75 to 87 atoms): 1,605 to 6,172 s each on 16 vCPUs (AMD EPYC, Intel Xeon, Intel Xeon 6975P-C).", "r²SCAN+rVV10 force constants by finite differences in our DFT code, 2 runs (12 atoms): 321 to 338 s each on 8 vCPUs (AMD EPYC 9755).", "rev-vdW-DF2 single points on 3 structures in our DFT code, with a search for lower electronic states (87 atoms): 631 s on 16 vCPUs (Intel Xeon).", "RPBE single points on 3 structures in our DFT code, with a search for lower electronic states (87 atoms): 384 s on 16 vCPUs (AMD EPYC).", "HSE06-D3(BJ) single points on 3 structures in our DFT code, with a search for lower electronic states (87 atoms): 82 s on one H100."]}